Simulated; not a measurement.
{"formula": "CaZrS3", "space_group": "Pnma", "property": "Seebeck coefficient against doping and temperature", "of": {"carriers": "holes"}, "method": {"name": "Boltzmann equation at a constant relaxation time, on HSE06's bands with spin–orbit coupling, as our own script fitted them to its levels and r²SCAN's", "program": "The DFT code and BoltzTraP2 26.3.1", "known_error": "In our only tests with gaps over 1 eV in r²SCAN, on three oxides and TiCoSb, whose gaps reach 2.2 eV, it fell short of all 14 measured coefficients, typically by a third. Our checks add no k-points between the lines that a note describes, so a value can occasionally be off by several times what they show, above all where many bands cross near an edge, as in a supercell."}, "notes": ["Each mass is that of one parabolic band with as many holes and the same conductivity or Seebeck coefficient.", "The values without an axis are for grains of all orientations side by side.", "While one sign of carrier conducts, the coefficient depends on how the relaxation time changes with energy, and not on its length. The second set of values has scattering in proportion to the density of states, which in doped crystals missed measurements by more, nearly always falling short, and sometimes had the wrong sign.", "Doping only moves the Fermi level in the static crystal's bands, which is crude at 10²¹ per cm³. Phonon drag and polarons are left out, and whether the crystal can be so doped or so heated isn't calculated.", "The remaining notes are on the crystal's structure and ground state.", "The gap in r²SCAN is typically 20 to 30% too narrow, by our tests."], "values": {"net_doping_per_cm3": [1e+18, 1e+19, 1e+20, 1e+21], "seebeck_coefficient_microvolt_per_K": {"300 K": [417, 229, 97, 58], "600 K": [551, 357, 192, 99], "900 K": [650, 454, 271, 136]}, "seebeck_coefficient_with_scattering_by_density_of_states_microvolt_per_K": {"300 K": [350, 162, 29, -4], "600 K": [451, 256, 85, -4], "900 K": [527, 330, 145, 15]}, "seebeck_coefficient_by_axis_microvolt_per_K": {"a": {"300 K": [419, 233, 118, 76], "600 K": [590, 397, 238, 130], "900 K": [703, 506, 322, 169]}, "b": {"300 K": [417, 228, 88, 46], "600 K": [537, 342, 173, 79], "900 K": [626, 429, 246, 114]}, "c": {"300 K": [418, 231, 108, 62], "600 K": [566, 372, 208, 105], "900 K": [666, 469, 285, 141]}}, "conductivity_over_relaxation_time_1e18_per_ohm_m_s": {"300 K": [0.058, 0.56, 4.5, 28], "600 K": [0.045, 0.44, 3.9, 25], "900 K": [0.033, 0.33, 3.0, 21]}, "conductivity_over_relaxation_time_by_axis_1e18_per_ohm_m_s": {"a": {"300 K": [0.023, 0.23, 1.9, 21], "600 K": [0.021, 0.21, 2.0, 20], "900 K": [0.019, 0.19, 1.9, 17]}, "b": {"300 K": [0.12, 1.1, 8.7, 41], "600 K": [0.084, 0.82, 6.9, 36], "900 K": [0.056, 0.56, 5.0, 30]}, "c": {"300 K": [0.035, 0.34, 2.9, 22], "600 K": [0.029, 0.29, 2.6, 20], "900 K": [0.023, 0.23, 2.2, 17]}}, "undoped_seebeck_coefficient_microvolt_per_K": {"900 K": -224}, "undoped_seebeck_coefficient_with_scattering_by_density_of_states_microvolt_per_K": {"900 K": 427}, "undoped_seebeck_coefficient_by_axis_microvolt_per_K": {"a": {"900 K": -661}, "b": {"900 K": 186}, "c": {"900 K": -356}}, "undoped_conductivity_over_relaxation_time_1e18_per_ohm_m_s": {"900 K": 3.1e-05}, "undoped_conductivity_over_relaxation_time_by_axis_1e18_per_ohm_m_s": {"a": {"900 K": 2.9e-05}, "b": {"900 K": 3.9e-05}, "c": {"900 K": 2.4e-05}}, "undoped_carriers_of_each_sign_per_cm3": {"900 K": 400000000000000.0}, "fermi_level_below_the_valence_band_top_eV": {"300 K": [-0.06, 0.01, 0.11, 0.31], "600 K": [-0.19, -0.07, 0.07, 0.28], "900 K": [-0.37, -0.19, 0.0, 0.24]}, "conductivity_mass_in_electron_masses": {"300 K": [0.49, 0.5, 0.62, 1.0], "600 K": [0.63, 0.64, 0.73, 1.1], "900 K": [0.86, 0.87, 0.93, 1.3]}, "seebeck_mass_in_electron_masses": {"300 K": [0.55, 0.57, 0.75, 2.0], "600 K": [0.78, 0.8, 0.96, 1.8], "900 K": [1.1, 1.1, 1.2, 1.8]}, "highest_power_factor_over_relaxation_time_1e10_W_per_m_K2_s": {"300 K": 9.4, "600 K": 25, "900 K": 40}, "doping_at_that_power_factor_per_cm3": {"300 K": 1e+21, "600 K": 1e+21, "900 K": 1e+21}, "seebeck_coefficient_at_that_power_factor_microvolt_per_K": {"300 K": 58, "600 K": 99, "900 K": 136}, "with_a_coefficient_of_at_least_100_microvolt_per_K": {"highest_power_factor_over_relaxation_time_1e10_W_per_m_K2_s": {"300 K": 4.2, "600 K": 25}, "doping_at_that_power_factor_per_cm3": {"300 K": 9e+19, "600 K": 1e+21}, "seebeck_coefficient_at_that_power_factor_microvolt_per_K": {"300 K": 101, "600 K": 101}}, "gap_of_these_bands_eV": 2.0}, "structure": {"cell": {"a": 7.056, "b": 9.623, "c": 6.556}, "sites": [["Ca", "4c", 0.0921, 0.25, 0.4671], ["Zr", "4a", 0, 0, 0], ["S", "4c", 0.4648, 0.25, 0.6253], ["S", "8d", 0.1904, 0.5635, 0.683]], "relaxed_in": "r²SCAN", "starting_structure": "a calculated one from the Materials Project"}, "ground_state": {"method": "r²SCAN", "program": "dft", "energy_above_hull_meV_per_atom": 29, "magnetic_order": "none"}, "notes_on_the_results": {"notes": ["The bands are r²SCAN's, corrected by a fit to HSE06's own levels at 35 k-points. Near the edges the fit misses a point that is left out of it by about 2 meV, on average.", "The bands have a gap of 2.00 eV, against a gap of 1.53 eV in r²SCAN with spin–orbit coupling.", "Within 0.3 eV of their top, the valence bands have maxima at Γ (one valley), at Γ (one valley, 0.13 eV lower), at Γ (one valley, 0.23 eV lower) and at the zone-boundary point k = (0.5, 0, 0.5) (one valley, 0.29 eV lower). Here k is in the reciprocal axes of the conventional cell. Valleys with a barrier of under 15 meV between them count as one. Where two bands cross, the interpolation can make the crossing look like a valley.", "The sums count the calculated bands' states within 1.2 eV of the band edges, with BoltzTraP2's limit on the Fermi function's argument (fd._FD_XMAX) set to 60. For the second set, our script finds the mean squared velocity at each energy in bins of 0.005 meV, on up to eight randomly shifted k-meshes.", "BoltzTraP2 interpolated the bands from 651 k-points that symmetry leaves distinct, and misses further points near the edges by about 1 meV. The crystal's lattice planes lie up to 9.6 Å apart, so each k-point near a band edge was put on a line of 12 across the zone, at right angles to those planes. As a check, the sums were repeated with lines of half as many, and with a Fourier series that is smoother from one line to the next, each time with other random shifts. That changes the given tables of Seebeck coefficients and conductivities by 3% or less, with a coefficient's size taken as at least 86 μV/K and at most 500.", "The undoped values hang on the gap, and the coefficient above all on the assumption that electrons and holes have the same relaxation time. At 900 K the two sets disagree even in its sign, so the bands alone don't settle it. At 900 K they hold only for a perfect crystal, since a real one's defects can outnumber so few carriers. At 300 and 600 K so few carriers cross the gap that they aren't given.", "The highest power factor is sought among the dopings of 10¹⁷ to 10²¹ per cm³ that give the coefficient the carriers' own sign, and leave the Fermi level within 0.5 eV of the gap. At 300, 600 and 900 K it is still rising at one of those limits. At 300 and 600 K its coefficient is under 100 μV/K in size, so the carriers' own conduction of heat would leave a poor thermoelectric."]}, "run_times": {"this_property": ["r²SCAN+SOC single point with band energies, 13 runs (20 atoms, 24 k-points): from 15 s (bands at 4 k-points) to 2.3 min (bands at 80 k-points) on 16 vCPUs, summing to 14 min.", "Gaussian-process model of a hybrid's correction to the bands, 3 runs: 2 s each on 4 vCPUs (AMD EPYC), summing to 6 s.", "HSE06+SOC single point with band energies, 2 runs (20 atoms, 8 k-points, light settings): 2.7 min (bands at 12 k-points) and 3.8 min (bands at 18 k-points) on 32 vCPUs (AMD EPYC).", "BoltzTraP2, band interpolation and Boltzmann transport, 3 runs (20 atoms, 20 bands): from 19 s (568 irreducible k-points) to 27 s (651 irreducible k-points) on 4 vCPUs (AMD EPYC), summing to 65 s.", "BoltzTraP2, band interpolation and search for valleys (20 atoms, 20 bands, 253 irreducible k-points): 4 s on 4 vCPUs (AMD EPYC).", "Together these used 7.2 vCPU-hours."]}}